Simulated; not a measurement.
{"formula": "CaMgSnF6", "space_group": "P312", "property": "second-order optical susceptibility", "method": {"name": "r²SCAN perturbation theory to third order, for the electrons at low frequency with the ions held", "program": "The DFT code, with our own scripts for the figures over directions", "known_error": "In our tests on 17 crystals with gaps over 1.5 eV in r²SCAN, a main entry was typically 15% from the one measured with infrared light and at worst 3 times it, in NaNO₂, and small entries were far rougher."}, "notes": ["The response has local fields but no excitons, and keeps r²SCAN's own gap, which is about 4.5 eV on its k-mesh, though a mesh can miss the band edges.", "d is half of χ⁽²⁾, in Voigt's notation with x along a and z along c. Symmetry, and Kleinman's at low frequency, gives the entries that aren't listed, and all change sign in the inverted crystal.", "A powder's d is Kurtz and Perry's root mean square over orientations, which ignores phase matching. The largest d is a size, without its sign.", "A direction in square brackets is a lattice vector's.", "The values leave out spin–orbit coupling.", "The remaining notes are on the crystal's structure and ground state.", "The gap of a halide in r²SCAN is typically 25 to 35% too narrow, by our tests."], "caution": "Some of these results are doubtful; see the notes after them.", "values": {"powder_d_pm_per_V": 0.39, "largest_d_with_pump_and_harmonic_polarised_alike_pm_per_V": 0.56, "light_polarised_for_that_d": "along [1 −1 0]", "d_pm_per_V": {"d22": -0.56}, "refractive_indices_for_light_polarised": {"across c": 1.582, "along c": 1.575}, "miller_ratio_pm_per_V": 0.116}, "structure": {"cell": {"a": 5.619, "c": 4.939}, "sites": [["Ca", "1a", 0, 0, 0], ["Mg", "1c", "1/3", "2/3", 0], ["Sn", "1f", "2/3", "1/3", 0.5], ["F", "6l", 0.0376, 0.3654, 0.2215]], "relaxed_in": "r²SCAN", "starting_structure": "a calculated one from the Alexandria database"}, "ground_state": {"method": "r²SCAN", "program": "dft", "energy_above_hull_meV_per_atom": 123, "magnetic_order": "none"}, "notes_on_the_results": {"notes": ["Miller's ratio is the powder's d over the cube of the mean linear susceptibility. The run bounds its own numerical error at 0.01 pm/V in an entry of d.", "A vibration at Γ is imaginary, at 46i cm⁻¹, so in r²SCAN the crystal would distort, unless zero-point motion or heat holds it. The values are for the structure as it stands."]}, "run_times": {"this_property": ["r²SCAN DFPT Raman tensors and χ⁽²⁾ with their ground state (9 atoms, 36 k-points, 6×6×6 k-mesh for the field's response in a reduced basis): 7.1 min on 16 vCPUs (AMD EPYC)."]}}